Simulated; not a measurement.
{"material": "amorphous Ta₅₅Ga₂₇Pb₁₈ oxide", "family": "optical oxide films and glasses", "design": {"base": "Ta", "second": "Pb", "second_percent": 18, "third": "Ga", "third_percent": 27, "fourth": null, "fourth_percent": 0}, "nominal_atomic_percent": {"Ga": 9.12, "O": 66.22, "Pb": 6.08, "Ta": 18.58}, "method": "One cell of this glass, which learned potentials quenched from the melt and DFT then relaxed. One cell's values scatter about the glass's. Springs kept the hot anions from pairing. So fast a quench leaves more disorder than a real glass has, and the composition may really crystallise or unmix. VASP then calculated the cells in r²SCAN+rVV10 at one k-point, without spin. A cell counts as relaxed if no force is over 0.15 eV/Å. A learned potential proposes how the ions follow a strain or a field, and directions in which it slides are pinned. That can leave one cell's modulus a fifth too high. The moduli are Voigt's averages, an upper bound. Neighbours are counted within 1.32 times the cation's usual distance to its three nearest anions, and their means are over the cations. The mean bond length averages each kind of bond's median. The formation energy is from the elements' crystals and molecules, whose runs had their own cutoff and k-meshes, with no correction. The electrons' responses are plain r²SCAN's. The spectrum is of independent electrons on a finer mesh, with the empty bands raised by HSE06's shift. Tauc's line is fitted where α is 30,000 to 200,000 per cm, and no gap is given where it ends well below the cells' lowest transitions. The index is at 633 nm, from ε∞ in a finite field, with that spectrum's dispersion.", "check_against_measurements": {"summary": "Against measurements on dense films and bulk glasses of oxides and oxynitrides, this method's mean error, and its root-mean-square error in a change, were: density 1% low and 5% (45 cases); Young's modulus 18% low and 21% (29 cases); index 1% high and 3% (34 cases); dielectric constant κ 3% low and 37% (76 cases); Tauc gap 13% low and 23% (31 cases, and 1 with no value). Over amorphous materials of all sorts, they were 1% high and 2% for 50 bond lengths, and 1% high and 13% for 53 coordination numbers. No formation energy or thermal conductivity was compared.", "properties": {"density": {"bar": "met", "least_change_taken_as_resolved": "12%"}, "Young's modulus": {"bar": "missed, with an error in a change of 21% (23% among films), against a bar of 11% and 64% for predicting no change", "least_change_taken_as_resolved": "26%"}, "refractive index": {"bar": "missed, with an error in a change of 4.1% among films, against a bar of 3.5% and 19% for predicting no change", "least_change_taken_as_resolved": "7%"}, "dielectric constant κ": {"bar": "missed, with an error in a change of 37% (45% among films), against a bar of 15% and 90% for predicting no change", "least_change_taken_as_resolved": "57%"}, "Tauc gap": {"bar": "missed, with an error in a change of 23%, against a bar of 9% and 39% for predicting no change", "least_change_taken_as_resolved": "26%"}, "mean bond length": {"bar": "missed, with an error in a change of 2.7% among films, against a bar of 2% and 22% for predicting no change", "least_change_taken_as_resolved": "4%"}, "mean coordination number": {"bar": "missed, with an error in a change of 13% (15% among films), against a bar of 10% and 69% for predicting no change", "least_change_taken_as_resolved": "17%"}}}, "atoms_in_the_cell": {"Ga": 9, "O": 67, "Pb": 6, "Ta": 19}, "density_g_per_cm3": 7.288, "youngs_modulus_gpa": 77.109, "mean_coordination": 5.471, "mean_bond_length_angstrom": 2.084, "formation_energy_ev_per_atom": -2.616, "static_dielectric_constant": 23.648, "refractive_index": 2.077, "tauc_gap_ev": 4.569, "bulk_modulus_gpa": 64.382, "shear_modulus_gpa": 29.649, "electronic_dielectric_constant": 4.135, "hse06_gap_between_levels_at_gamma_ev": 4.202, "failures": [], "structure_from_the_learned_potential": {"cubic_cell_side_angstrom": 11.407, "positions_angstrom": {"Ga": [[6.387, 5.853, 4.288], [4.756, 9.724, 6.774], [5.173, 6.004, 11.39], [8.408, 8.772, 6.962], [2.276, 2.38, 5.432], [0.387, 10.958, 5.564], [10.964, 7.285, 0.412], [6.808, 9.304, 4.199], [9.051, 11.322, 8.639]], "O": [[7.637, 9.945, 5.756], [11.197, 1.912, 0.605], [6.718, 7.585, 3.406], [1.621, 6.18, 3.137], [2.857, 8.125, 11.247], [3.706, 5.954, 1.065], [5.15, 9.485, 10.429], [5.674, 1.355, 10.133], [10.183, 1.075, 9.5], [9.423, 7.695, 5.886], [0.591, 4.179, 8.349], [8.518, 0.63, 3.334], [4.378, 3.219, 9.086], [10.95, 7.026, 8.279], [0.76, 5.885, 0.442], [10.068, 11.106, 5.229], [6.129, 3.951, 4.167], [3.935, 1.866, 4.692], [10.843, 5.468, 4.765], [6.609, 6.744, 0.782], [7.312, 7.782, 8.057], [5.051, 9.493, 4.946], [5.752, 10.939, 7.717], [8.499, 0.891, 7.232], [1.717, 3.633, 2.094], [4.678, 8.131, 7.727], [9.454, 7.135, 1.426], [4.484, 5.703, 6.654], [6.431, 0.938, 5.04], [0.699, 8.336, 1.497], [2.866, 7.859, 5.218], [6.436, 4.86, 8.676], [10.731, 4.171, 2.352], [10.862, 8.575, 10.524], [10.179, 3.944, 11.004], [3.121, 8.445, 2.676], [2.721, 5.352, 9.037], [1.78, 3.363, 10.705], [0.65, 9.87, 7.085], [3.592, 11.036, 3.196], [6.952, 6.221, 6.066], [1.366, 0.885, 6.358], [3.439, 10.233, 8.865], [9.214, 4.711, 6.962], [4.935, 6.815, 9.744], [2.759, 3.208, 6.983], [5.729, 4.217, 11.4], [8.806, 2.465, 5.121], [0.861, 10.483, 9.437], [3.125, 10.445, 6.289], [1.86, 7.934, 8.771], [1.588, 5.972, 6.396], [9.628, 9.626, 8.125], [1.224, 10.065, 4.207], [7.698, 10.826, 9.738], [2.65, 4.306, 4.526], [7.959, 2.792, 9.988], [10.272, 10.447, 1.669], [8.519, 1.015, 0.65], [8.532, 9.225, 3.137], [0.593, 2.859, 4.727], [2.203, 1.374, 8.823], [4.573, 6.093, 3.91], [7.634, 9.436, 0.769], [6.413, 10.63, 2.889], [5.491, 1.78, 2.227], [8.258, 5.471, 3.917]], "Pb": [[8.151, 3.273, 3.04], [10.446, 2.839, 6.951], [4.174, 3.841, 2.573], [5.531, 2.889, 6.067], [10.744, 8.592, 3.534], [0.809, 10.576, 0.519]], "Ta": [[2.304, 7.116, 1.611], [5.965, 6.506, 7.777], [3.715, 8.378, 9.631], [5.19, 0.601, 3.528], [8.39, 0.639, 5.334], [9.173, 5.859, 5.556], [5.894, 10.998, 9.56], [0.662, 4.422, 3.625], [3.066, 9.518, 4.283], [2.019, 11.135, 7.974], [7.745, 7.845, 1.722], [9.575, 2.134, 10.91], [6.135, 3.315, 9.867], [1.174, 5.963, 8.15], [2.528, 3.359, 8.852], [3.272, 6.003, 5.261], [11.39, 8.83, 8.716], [0.494, 3.766, 0.592], [8.487, 10.897, 1.857]]}}, "structure_relaxed_by_dft": {"cubic_cell_side_angstrom": 11.328, "positions_angstrom": {"Ga": [[6.321, 5.784, 4.222], [4.768, 9.723, 6.71], [5.173, 5.92, 11.298], [8.345, 8.728, 6.911], [2.25, 2.39, 5.398], [0.364, 10.914, 5.539], [10.908, 7.235, 0.446], [6.775, 9.254, 4.14], [8.883, 11.259, 8.609]], "O": [[7.524, 9.893, 5.733], [11.156, 1.843, 0.575], [6.654, 7.535, 3.382], [1.662, 6.129, 3.183], [2.819, 8.007, 11.163], [3.696, 5.866, 1.033], [5.098, 9.362, 10.436], [5.592, 1.341, 10.146], [10.139, 0.982, 9.443], [9.345, 7.667, 5.801], [0.613, 4.145, 8.289], [8.489, 0.624, 3.31], [4.365, 3.227, 9.066], [10.857, 7.003, 8.191], [0.785, 5.819, 0.476], [9.954, 10.999, 5.248], [6.052, 3.893, 4.126], [3.883, 1.804, 4.616], [10.723, 5.513, 4.671], [6.615, 6.662, 0.756], [7.284, 7.705, 8.008], [5.001, 9.502, 4.865], [5.712, 10.978, 7.65], [8.363, 0.928, 7.201], [1.688, 3.549, 2.116], [4.669, 8.119, 7.669], [9.446, 7.021, 1.515], [4.446, 5.706, 6.569], [6.362, 0.928, 4.967], [0.729, 8.279, 1.522], [2.817, 7.825, 5.184], [6.412, 4.82, 8.611], [10.635, 4.117, 2.329], [10.722, 8.49, 10.472], [10.124, 3.901, 10.916], [3.162, 8.373, 2.66], [2.717, 5.363, 8.958], [1.828, 3.353, 10.665], [0.619, 9.862, 7.083], [3.528, 10.947, 3.067], [6.915, 6.157, 6.003], [1.35, 0.915, 6.338], [3.509, 10.228, 8.848], [9.199, 4.703, 6.937], [4.913, 6.739, 9.652], [2.847, 3.187, 6.935], [5.789, 4.148, 0.038], [8.729, 2.484, 5.09], [0.939, 10.365, 9.453], [3.09, 10.39, 6.26], [1.853, 7.904, 8.663], [1.536, 5.904, 6.296], [9.535, 9.581, 8.087], [1.194, 10.021, 4.172], [7.538, 10.717, 9.693], [2.62, 4.222, 4.49], [7.947, 2.695, 9.79], [10.234, 10.433, 1.59], [8.404, 1.048, 0.646], [8.516, 9.152, 3.124], [0.514, 2.891, 4.787], [2.155, 1.396, 8.786], [4.521, 6.05, 3.82], [7.657, 9.328, 0.734], [6.387, 10.555, 2.802], [5.45, 1.749, 2.138], [8.188, 5.415, 3.839]], "Pb": [[8.114, 3.225, 2.966], [10.353, 2.786, 6.959], [4.14, 3.767, 2.502], [5.45, 2.855, 6.058], [10.696, 8.409, 3.599], [0.894, 10.681, 0.614]], "Ta": [[2.324, 7.071, 1.593], [5.916, 6.454, 7.726], [3.701, 8.311, 9.556], [5.126, 0.584, 3.45], [8.303, 0.654, 5.3], [9.047, 5.824, 5.517], [5.724, 10.918, 9.512], [0.635, 4.41, 3.63], [3.037, 9.479, 4.246], [2.02, 11.071, 7.945], [7.734, 7.757, 1.725], [9.512, 2.086, 10.818], [6.127, 3.26, 9.802], [1.158, 5.956, 8.063], [2.518, 3.369, 8.801], [3.215, 5.966, 5.164], [11.276, 8.8, 8.705], [0.499, 3.727, 0.601], [8.445, 10.82, 1.812]]}}, "run_times": ["melt and quench on the learned potential PET-MAD-S 1.6 (with VASP's single points, to correct its pressure), 6 runs (100 to 103 atoms): 8,843 to 15,192 s each on 4 vCPUs (AMD EPYC).", "r²SCAN+rVV10 relaxation in VASP, 6 runs (100 to 103 atoms): 902 to 3,559 s each on 16 vCPUs (AMD EPYC, Intel Xeon).", "r²SCAN response to a field in VASP, 4 runs (100 to 101 atoms): 1,763 to 3,384 s each on 16 vCPUs (AMD EPYC, Intel Xeon).", "r²SCAN response to a field in VASP (again, by damped steps, as the Born charges had missed their sum rule), 3 runs (100 to 101 atoms): 2,104 to 4,771 s each on 16 vCPUs (AMD EPYC, Intel Xeon).", "r²SCAN+rVV10 force constants in VASP, 4 runs (100 to 101 atoms): 907 to 1,405 s each on 16 vCPUs (AMD EPYC, Intel Xeon).", "r²SCAN+rVV10 elastic constants in VASP, 6 runs (100 to 103 atoms): 1,629 to 2,357 s each on 16 vCPUs (AMD EPYC, Intel Xeon).", "HSE06 levels in VASP, 4 runs (100 to 101 atoms): 364 to 444 s each on 16 vCPUs (AMD EPYC, Intel Xeon).", "r²SCAN optical spectrum in VASP, 4 runs (100 to 101 atoms): 702 to 1,123 s each on 16 vCPUs (AMD EPYC, Intel Xeon)."]}